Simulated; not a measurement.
{"formula": "PdHfF6", "space_group": "P-31c", "property": "magnetic ordering temperature, exchange couplings and magnons", "method": {"name": "r²SCAN fit to collinear orders' energies, with a classical Monte Carlo", "program": "The DFT code and UppASD 6.0.2", "known_error": "On insulators in our tests, it came within a quarter of the measured ordering temperature for 8 of 17, and was mostly too high."}, "notes": ["The couplings are from the energies of collinear orders, with the relaxed crystal held. 10 runs were made, in cells of up to 32 atoms. The k-meshes have 24 to 48 points.", "The magnons are from linear spin-wave theory without anisotropy.", "The Curie–Weiss temperature is much rougher than an ordering temperature, and can have the wrong sign where couplings compete.", "A coupling's neighbours are the number of such pairs that an atom of its first site has, on average.", "With the same couplings, quantum spins S would have mean-field and Curie–Weiss temperatures (S + 1)/S times as large as these classical ones.", "The values leave out spin–orbit coupling.", "The remaining notes are on the crystal's structure and ground state.", "r²SCAN can choose the wrong magnetic order, or give one to a crystal that really has none."], "caution": "The crystal's structure or ground state is in some doubt; see the notes after the results.", "structure": {"cell": {"a": 5.16, "c": 10.009}, "sites": [["Pd", "2c", "1/3", "2/3", 0.25], ["Hf", "2b", 0, 0, 0], ["F", "12i", 0.0131, 0.3213, 0.1174]], "relaxed_in": "r²SCAN", "starting_structure": "a calculated one from the Alexandria database"}, "values": {"neel_temperature_K": 15, "mean_field_temperature_K": 19, "curie_weiss_temperature_K": -20, "model_keeps_the_order": true, "magnon_bandwidth_meV": 5.3, "fastest_magnon_speed_km_per_s": 3.8, "slowest_magnon_speed_km_per_s": 3.1, "mean_spins_with_what_they_induce_μB": {"Pd": 2.0}, "chief_couplings": [{"pair": "Pd–Pd", "distance_Å": 5.16, "neighbours": 6, "spins": "67% opposed", "J_meV": -0.1}, {"pair": "Pd–Pd", "distance_Å": 5.82, "neighbours": 6, "spins": "33% opposed", "J_meV": 0.04}, {"pair": "Pd–Pd", "distance_Å": 7.78, "neighbours": 6, "spins": "opposed", "J_meV": -0.79}]}, "ground_state": {"method": "r²SCAN", "program": "dft", "energy_above_hull_meV_per_atom": 43, "magnetic_order": "antiferromagnetic"}, "notes_on_the_results": {"notes": ["They are fitted to E = −Σ J e·e over pairs of unit vectors, so a positive J favours parallel spins. There are 3 couplings, out to 7.8 Å, which take in those of longer bonds. The fit misses the energies by 0.00 meV per spin, where those energies span 5.1 meV per spin.", "All of one atom's couplings add up to: Pd +5.04 meV. In such a sum each counts as positive where it favours this order. In the model, parallel spins lie 5.1 meV per spin above this order, with the structure held.", "In the model this order is stable against every small turn, so no spiral, canting or other order lies lower.", "The remaining notes are on the crystal's structure and ground state.", "Another structure of this formula, one built by analogy in space group R-3, lies 7 meV per atom below the crystal.", "Without a U, the gap in r²SCAN of a compound with moments on an open d shell can be several times too narrow."]}, "run_times": {"this_property": ["r²SCAN single point, 8 runs (32 atoms, spin-polarised): from 10 s to 16 s (both of those: 24 k-points) on 16 vCPUs, summing to 1.8 min.", "r²SCAN single point, 2 runs (16 atoms, 48 k-points, spin-polarised): 13 to 18 s each on 4 vCPUs (AMD EPYC).", "UppASD, classical Heisenberg Monte Carlo temperature scan with the model's ground state and spin waves (4 spins and 36 couplings per cell, supercells of some thousands of spins): 23 s on 16 vCPUs (AMD EPYC).", "Together these used 36 vCPU-minutes."]}}